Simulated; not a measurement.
{"formula": "SrHfTeO6", "space_group": "P-31c", "property": "electric field gradients and quadrupole couplings", "method": {"name": "r²SCAN", "program": "dft", "known_error": "In our tests on 74 crystals, 83 quadrupole couplings of various elements lay typically 10% from the measured ones, and within 25% four times in five, though small ones can be far off."}, "notes": ["The gradients are for atoms at rest. Vzz is the tensor's principal value of largest size. A coupling is the size of eQVzz/h, for the isotope's tabulated quadrupole moment Q (Stone, IAEA, INDC(NDS)-0833, 2021).", "Spin–orbit coupling is left out, which can move the gradients at and beside Hf and Te. In our tests it moved some heavy elements' by next to nothing, and Bi's in Bi₂Se₃ by over half.", "The remaining notes are on the crystal's structure and ground state.", "The gap in r²SCAN is typically 20 to 30% too narrow, by our tests."], "values": {"sites": {"Sr": {"Vzz_1e21_V_per_m2": -1.95, "asymmetry": 0.0, "isotope": "87Sr", "quadrupole_coupling_size_MHz": 14.4, "highest_NQR_line_MHz": 2.4}, "Hf": {"Vzz_1e21_V_per_m2": 19.3, "asymmetry": 0.0, "isotope": "177Hf", "quadrupole_coupling_size_MHz": 1571, "highest_NQR_line_MHz": 337}, "Te": {"Vzz_1e21_V_per_m2": 0.92, "asymmetry": 0.0}, "O": {"Vzz_1e21_V_per_m2": 9.98, "asymmetry": 0.16, "Vzz_axis": "towards a neighbouring Te", "isotope": "17O", "quadrupole_coupling_size_MHz": 6.18, "highest_NQR_line_MHz": 1.84}}}, "structure": {"cell": {"a": 5.388, "c": 10.554}, "sites": [["Sr", "2b", 0, 0, 0], ["Hf", "2c", "1/3", "2/3", 0.25], ["Te", "2d", "2/3", "1/3", 0.25], ["O", "12i", 0.0217, 0.3886, 0.6468]], "relaxed_in": "r²SCAN", "starting_structure": "a calculated one from the Alexandria database"}, "ground_state": {"method": "r²SCAN", "program": "dft", "energy_above_hull_meV_per_atom": 12, "magnetic_order": "none"}, "notes_on_the_results": {"notes": ["By Löwdin's projections, O's p orbital along the axis of Vzz holds 1.51 electrons, and the two across it 1.76 each on average. These counts move charge from anions to cations, so they compare only between sites with like neighbours, and to about 0.03 electron. In our tests such counts followed large changes of a gradient, but not always those of about 10%."]}, "run_times": {"this_property": ["r²SCAN single point with electric field gradients (18 atoms, 196 k-points): 16 s on 4 vCPUs (AMD EPYC).", "r²SCAN single point (18 atoms, 196 k-points): 21 s on 4 vCPUs (AMD EPYC).", "Together these used 2.5 vCPU-minutes."]}}